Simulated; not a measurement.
{"formula": "MgRhSn2", "space_group": "Cmcm", "property": "Mössbauer parameters", "of": {"nucleus": "119Sn"}, "method": {"name": "r²SCAN", "program": "dft", "known_error": "In our tests its isomer shifts missed 27 measured ones by 0.12 mm/s on average, and its splittings were typically a quarter off, and too large for tin(II)."}, "notes": ["The parameters are for atoms at rest. Velocities are for the γ ray of 23.87 keV. The splitting has the sign of eQVzz, for the excited level's tabulated quadrupole moment Q of −132 mb (Stone, IAEA, INDC(NDS)-0833, 2021).", "The isomer shift is against CaSnO₃ or SnO₂, from the density at the nucleus by a straight line that is fitted to the measured shifts of 27 sites. How well it ranks similar crystals hasn't been tested.", "Spin–orbit coupling is left out, which can move the gradients at and beside Sn. In our tests it moved some heavy elements' by next to nothing, and Bi's in Bi₂Se₃ by over half."], "structure": {"cell": {"a": 4.045, "b": 9.867, "c": 8.151}, "sites": [["Mg", "4c", 0, 0.067, 0.25], ["Rh", "4c", 0, 0.7828, 0.25], ["Sn", "8f", 0, 0.3571, 0.0462]], "relaxed_in": "r²SCAN", "starting_structure": "a calculated one from the Alexandria database"}, "values": {"sites": {"Sn": {"isomer_shift_mm_per_s": 1.8, "quadrupole_splitting_mm_per_s": -0.99, "Vzz_1e21_V_per_m2": 11.9, "asymmetry": 0.18, "Vzz_axis": "along b"}}}, "ground_state": {"method": "r²SCAN", "program": "dft", "energy_above_hull_meV_per_atom": 0, "magnetic_order": "none"}, "notes_on_the_results": {"notes": ["By Löwdin's projections, Sn's valence shell holds 1.44 s and 2.97 p electrons, of which the p orbital along the axis of Vzz holds 0.88 electrons, and the two across it 1.05 each on average. These counts move charge from anions to cations, so they compare only between sites with like neighbours, and to about 0.03 electron. In our tests an imbalance of under 0.2 electron followed the gradient poorly. In a few test crystals an s electron was worth about +3.6 mm/s of shift, and a p electron −0.4."]}, "run_times": {"this_property": ["r²SCAN single point with electric field gradients, 2 runs (8 atoms): 14 s (1,152 k-points) and 16 s (2,520 k-points) on 16 vCPUs (AMD EPYC).", "r²SCAN single point (8 atoms, 576 k-points): 30 s on 4 vCPUs (AMD EPYC).", "Together these used 10 vCPU-minutes."]}}